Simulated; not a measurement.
{"formula": "MnCoAl2", "space_group": "P4/mmm", "property": "pair of antisites", "of": {"defect": "Co and Mn on each other's sites", "charge": 0}, "method": {"name": "r²SCAN supercell, relaxed in a fixed cell", "program": "dft", "known_error": "It wasn't checked against measurement; in seven tests a larger cell changed it by up to 0.34 eV, and may change it by more where the two atoms aren't neighbours or leave their sites."}, "notes": ["Two nearby atoms of unlike elements, from among Al, Co and Mn, were exchanged in a ferrimagnetic supercell of 64 atoms that repeats every 10.1 Å, and all atoms were relaxed in the fixed cell.", "The remaining notes are on the crystal's structure and ground state.", "r²SCAN puts the magnetic metals Cr, Fe and Co too low in energy beside many of their compounds, so one that has been made can seem unstable, most of all where that element is among its competing phases.", "r²SCAN can give a metal moments that are too large, or that the real one lacks, and can choose the wrong order."], "caution": "The crystal's structure or ground state is in some doubt; see the notes after the results.", "values": {"energy_to_exchange_two_nearby_atoms_eV": 0.89}, "structure": {"cell": {"a": 2.801, "c": 6.32}, "sites": [["Mn", "1a", 0, 0, 0], ["Co", "1b", 0, 0, 0.5], ["Al", "2h", 0.5, 0.5, 0.2737]], "relaxed_in": "r²SCAN", "starting_structure": "a calculated one from the Materials Project"}, "ground_state": {"method": "r²SCAN", "program": "dft", "energy_above_hull_meV_per_atom": 20, "magnetic_order": "ferrimagnetic"}, "notes_on_the_results": {"notes": ["The cheapest pair is Co–Mn (3.16 Å), whose exchange takes 0.89 eV.", "The mean distance to the atoms that were nearest to each site goes from 2.44 to 2.52 Å with Mn on Co's site and from 2.69 to 2.67 Å with Co on Mn's site.", "The exchanged atoms' moments: Mn −3.0 μB, against +2.9 on its own site; Co −0.9 μB, against −0.3 on its own site. Each is counted in a sphere whose size follows the atom's shortest bond, so part of a change can come from that. It changes the crystal's net moment by −6.40 μB.", "A learned potential (PET-OMat) gave DFT its first guesses, and found no other low minimum by pushing the atoms around this pair, leaving aside any in which it goes back. Also relaxed: Al–Mn (2.63 Å), 0.19 eV higher. A further pair was relaxed only with that potential, which puts Al–Co (2.44 Å) higher, though it can misrank them.", "The remaining notes are on the crystal's structure and ground state.", "Learned potentials relaxed some other structures of this formula and put them higher, and DFT didn't calculate them, so one may still be lower."]}, "run_times": {"this_property": ["The learned potential PET-OMat, relaxations of a supercell with an antisite pair (64 atoms, 3 defect positions): 39 s on 16 vCPUs (AMD EPYC).", "r²SCAN relaxation in a fixed cell, 5 runs (64 atoms, 3×3×3 k-mesh, spin-polarised): from 15 min to 28 min (both of those: 4 steps) on 16 vCPUs (Intel Xeon), summing to 1.7 h.", "r²SCAN single point, 4 runs (64 atoms, spin-polarised): from 5.3 min (3×3×3 k-mesh) to 28 min (192 k-points) on 16 vCPUs, summing to 57 min.", "r²SCAN single point, 2 runs (4 atoms, spin-polarised): 14 s (432 k-points) and 53 s (3,072 k-points) on 4 vCPUs (Intel Xeon).", "Together these used 43 vCPU-hours.", "Its runs, timed or not, include those on the perfect crystal."]}}